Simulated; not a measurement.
{"film": "amorphous In–Zn oxide (In:Zn = 1:5)", "defect": "one F in place of an O", "series": "F atoms in place of O in amorphous In–Zn oxide (In:Zn = 1:5), from site to site", "method": "Plane-wave PAW DFT in our DFT code, at the one k-point (¼, ¼, ¼) and at the film's own fixed lattice. r²SCAN found the structures, with the middle of a smooth cutoff at 330 eV in the searches and then at 540 eV. HSE06, DD-PBE0 and HISS are single points at those structures, at 510 eV. DD-PBE0 has 1/ε∞ = 0.253 of exact exchange, by the film's calculated ε∞, and HISS is a double range-separated hybrid. An even number of electrons was relaxed without spin, and then tested for a lower magnetic state in r²SCAN, but not in the hybrids. \"HSE06, relaxed\" is no single point, but has each structure converged again in HSE06. At each charge DFT relaxed starting structures about the site. Where a first round of those gave a form of the wanted sort, with an even number of electrons, a learned potential proposed more. The lowest form of that sort was taken, which needn't be the lowest in the cell. Where hops were searched, it then settled, step by step, into any lower minimum that it reaches with its charge kept, either over less than 0.2 eV or, if that minimum is no hop away, by a way no higher than its lowest hop. The film wasn't annealed about it. At +1 it's the ion F⁻ at the chosen O's site, or within 2.5 Å of it. At −1, r²SCAN searched for a form that traps two further electrons on metals, of which one lies within 4.2 Å of that site or of the ion. Where there is none, or the level (+1/−1) lies over the conduction edge, it's a shallow donor as far as this search shows, and any such trap is at most metastable. Its starts had the ion at or beside its site, so that form and level are for an ion that has had no time to diffuse away. Parting into a neutral vacancy and a distant ion is often lower, and is estimated apart, where both were calculated. That adds the vacancy's formation energy to that of the added ion that is its cell's lowest in r²SCAN, with no interaction or barrier. Charge 0 wasn't searched, since all three traps of one electron that we tested gave it to the band in a larger cell. A hop moves the defect by over 1.5 Å, or changes which anions are bonded to each other. It keeps its charge all the way, and in r²SCAN has a barrier back of at least 0.15 eV. Ways on which the charge leaves for a band weren't aimed at, and don't count. A move of under 2.5 Å counts only if the ion both loses a metal and gains one. Changing places with an O was hardly searched. A hop may only cross the void that it's in, and leaving that can take several times as much, so the lowest doesn't show how mobile it is. Its hops were aimed at places between the film's atoms. Most leave its own site vacant, though an O may move in. Those by way of a second vacancy, which may be far lower, weren't searched. A hop's barrier is r²SCAN's highest saddle over the start, with no zero-point energy or correction for images. Where it has several, those within 0.1 eV of that one were tested too, and some lower ones, as where its prefactor is large. Its rate adds the waiting time over any of them that lengthens the wait by a quarter or more in some method. An untested one may still be the slowest. A rate is along that one way, and counts no time in any minimum but the start. A hop's end may fall further. A single hop may be undone, so these aren't the activation energies of diffusion. Climbing-image nudged elastic bands (NEBs) ran towards the likeliest neighbouring minima. A saddle was sought at each hump, and any that converged was relaxed down both sides, until saddles, or NEBs with no hump, joined the two ends, or a few rounds had run. The lowest hops found are given, with each sort of end in turn. Rates are from harmonic transition-state theory with quantum modes and no thermal expansion, times Skodje and Truhlar's tunnelling factor for a parabolic barrier. A prefactor is one saddle's rate divided by exp(−barrier/kT), so it includes the zero-point energy, which the barrier leaves out. Every method's rate has r²SCAN's prefactor, in which any other mode within 15 cm⁻¹ of zero counts as 15. The modes are the whole cell's, at the lower cutoff. Structures and charges are r²SCAN's. A way that was still unjoined after a few rounds of NEBs was dropped, unless those put it under every joined hop, in which case more were run. In, Ga and Zn count as bonded to O, F or N within 2.65, 2.35 and 2.5 Å, and to Cl within 0.35 more. Two anions are bonded within 2.1 Å, or 2.3 with Cl. A metal's count of O leaves out an added O₂. Its bond to O is broken or made if it passes that length by 0.15 Å on both sides.", "film's_making": "The film is modelled by 6 cubic, periodic and stoichiometric cells of 150 atoms, with no surface and no hydrogen of their own. A learned potential cooled each from a melt, at 30 K/ps from 1,900 to 700 K, at no pressure. Most compositions were cooled more slowly, but those like this one then tend to crystallise. 2 more of this film's cells were dropped for beginning to crystallise. r²SCAN relaxed the cells to zero pressure, though a cube keeps a shear stress of about 1 GPa, and aged them: it put a vacancy (neutral, and +2) or a proton at each O, or a hydride beside each metal atom, relaxed, undid that and relaxed again, and kept any form that was over 0.04 eV lower with no O–O or metal–metal bond. A wider search can still find lower ones. A sputtered or ALD film isn't made so, and its structure may differ.", "known_errors": "At 14 sites of seven such defects in two compositions, r²SCAN's search was repeated with about twice the starts and paths. Two, of F and Cl in an O's place, found lower starts and hadn't ended. Of the others' 14 lowest barriers, eight stayed within 0.05 eV, and six fell, by 3 to 23%, so a lower hop is often missed. Converged again in cells four times as large, in r²SCAN at the lower cutoff, 13 barriers moved by 0.06 eV (root mean square; 4% of their mean), and one of them by about 20%. Another, which moves 26 atoms, didn't converge there. At the same structures, 94 r²SCAN barriers, none of them O₂'s, differed in VASP by 0.05 eV (root mean square; 4% of their mean), and the oxide ion's by 9%. Against the RPA at the same structures, 131 barriers of F, Cl, N₂ and the oxide ion differed by 8% in r²SCAN, 4% in HSE06, 5% in DD-PBE0 and 14% in HISS (root mean squares, over their mean of 1.3 eV). These defects' prefactors weren't tested, and nor was the harmonic approximation.", "lab_check": "We know of no measured barrier or rate that is surely this defect's, so these values are unchecked.", "cell": {"atoms": "In12 Zn60 O78", "side_Å": 12.24, "film's_density_g/cm³": 5.92}, "site": "cell 3, site 128 (In2Zn2), an O that was chosen at random, apart from its cell's others", "charges": [{"charge": "+1", "start": {"it_is": "a fluoride ion", "its_anions": [{"atom": "F", "its_metals_(and_how_many_O_each_has)": "Zn at 2.07 Å (3 O), In at 2.23 Å (4 O), Zn at 2.24 Å (4 O)", "Bader_charge_e": -0.8}]}, "search": "36 relaxations at neighbouring places, 58 NEBs and 32 saddles, some of which may be the same", "hops": [{"hop": "F moves to another place", "its_move_Å": 2.07, "its_metals": {"kept": "InZn", "lost": "Zn", "gained": "Zn"}, "from_its_site_at_the_start_and_the_end_Å": [0.2, 2.0], "an_O_ends_within_1_Å_of_where_it_was": false, "saddles_on_the_way": 4, "film's_change": {"furthest_move": "O by 2.15 Å", "move_over_0.5_Å": "7 O, 1 F and 10 Zn", "bonds_broken": "1 In–O and 14 Zn–O", "bonds_made": "2 In–O and 11 Zn–O"}, "saddle": {"its_unstable_mode_moves_most": "F", "its_anions": [{"atom": "F", "its_metals_(and_how_many_O_each_has)": "Zn at 2.03 Å (4 O), In at 2.05 Å (4 O)", "Bader_charge_e": -0.78}], "atoms_within_3.5_Å_of_the_moving_F_xyz": "F 0.00 0.00 0.00; Zn 0.72 0.96 1.63; In -2.02 -0.14 0.30; O 2.09 -0.47 1.20; O -1.80 -0.84 -1.75; O -1.55 0.73 2.11; O 0.39 1.74 -2.08; Zn 0.96 -2.01 1.86; Zn -0.97 0.69 -2.82; O 0.65 2.84 1.05; Zn -0.30 -1.91 -2.43; O 1.41 -2.39 -1.49; Zn 0.07 3.05 -0.80; In 3.02 -1.10 -0.62; O -0.85 -2.23 2.56", "imaginary_wavenumber_cm⁻¹": 79}, "end": {"it_is": "a fluoride ion", "its_anions": [{"atom": "F", "its_metals_(and_how_many_O_each_has)": "In at 2.13 Å (4 O), Zn at 2.16 Å (4 O), Zn at 2.23 Å (4 O)", "Bader_charge_e": -0.8}]}, "end_over_the_start_eV": {"r²SCAN": 1.67, "HSE06": 1.71, "DD-PBE0": 1.71, "HISS": 1.65, "HSE06, relaxed": 1.7}, "barrier_eV": {"r²SCAN": 1.84, "HSE06": 1.86, "DD-PBE0": 1.86, "HISS": 1.79, "HSE06, relaxed": 1.86}, "barrier's_range_across_methods": {"eV": 0.06, "percent_of_their_mean": 4}, "zero-point_change_eV": 0.09, "rates": {"100 °C": {"prefactor_THz": 0.38, "log10_of_the_rate_per_second": {"r²SCAN": -13.3, "HSE06": -13.5, "DD-PBE0": -13.5, "HISS": -12.7, "HSE06, relaxed": -13.5}, "range_in_decades": 0.9}, "250 °C": {"prefactor_THz": 0.61, "log10_of_the_rate_per_second": {"r²SCAN": -6.0, "HSE06": -6.1, "DD-PBE0": -6.1, "HISS": -5.5, "HSE06, relaxed": -6.1}, "range_in_decades": 0.6}, "400 °C": {"prefactor_THz": 0.75, "log10_of_the_rate_per_second": {"r²SCAN": -1.9, "HSE06": -2.0, "DD-PBE0": -2.0, "HISS": -1.6, "HSE06, relaxed": -2.0}, "range_in_decades": 0.5}}, "notes": ["Much of the cell rearranges on the way, so its barrier and prefactor may depend strongly on the cell's size."]}], "barriers_of_the_other_hops_that_were_found,_in_r²SCAN_at_the_lower_cutoff_eV": [2.19, 2.35, 2.85, 2.97, 3.26], "notes": ["r²SCAN's search also met a minimum 0.33 eV under the start, with the defect 3.1 Å away and 4 of the atoms moved by over 0.5 Å."]}], "note_on_the_runs": "A run of rough relaxations has up to four, with the time of all and the steps of the longest.", "run_times": ["rough r²SCAN relaxations of a search, in our DFT code, 10 runs (150 atoms): 372 to 1,126 s each on 4 vCPUs (Intel Xeon).", "rough r²SCAN bands, with their saddles and descents, in our DFT code, 58 runs (150 atoms): 172 to 3,488 s each on 4 vCPUs (AMD EPYC, Intel Xeon).", "r²SCAN saddle search and single point, in our DFT code (150 atoms): 218 s on 8 vCPUs (Intel Xeon).", "single points in HSE06, DD-PBE0, HISS, with the search for lower states, in our DFT code, 2 runs (150 atoms): 38 to 58 s each on one H100.", "HSE06 saddle search and single point, in our DFT code (150 atoms): 24 s on one H100.", "r²SCAN relaxation and single point, in our DFT code (150 atoms): 187 s on 8 vCPUs (Intel Xeon).", "HSE06 relaxation and single point, in our DFT code (150 atoms): 20 s on one H100.", "the whole cell's rough r²SCAN force constants, by finite differences, in our DFT code, 2 runs (150 atoms): 155 to 173 s each on one H100."]}